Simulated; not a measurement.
{"formula": "InVO4", "space_group": "Cmcm", "property": "the elastic constants, and the bulk, shear and Young's moduli", "method": {"name": "small strains, starting from the crystal as relaxed in optB86b-vdW", "program": "VASP 6.6.1", "run_in": "optB86b-vdW", "as_run": ["VASP strained the relaxed crystal, in optB86b-vdW."], "by_quantity": ["bulk modulus: optB86b-vdW, Hill's mean"], "in_general": "The cell is strained slightly along each independent direction, its atoms are relaxed, and the elastic constants are read from the stresses, in the ground state's own method and magnetic order. The moduli are Hill's means for a dense polycrystal at 0 K. They say how a perfect crystal gives at first, and nothing of when it yields or breaks. Our DFT code, VASP or ABINIT gives the forces and stresses, and our own scripts fit the constants to them. Outside our DFT code they also relax the atoms, and they correct VASP's stress for its cutoff."}, "notes": ["VASP strained the relaxed crystal, in optB86b-vdW."], "values": {"bulk_modulus_in_GPa": 80, "shear_modulus_in_GPa": 41, "Young's_modulus_in_GPa": 106}, "structure": {"cell": {"a": 5.782, "b": 8.511, "c": 6.65}, "sites": [["In", "4a", 0, 0, 0], ["V", "4c", 0, 0.3622, 0.25], ["O", "8f", 0, 0.2506, 0.0437], ["O", "8g", 0.2435, 0.9783, 0.25]], "relaxed_in": "optB86b-vdW", "starting_structure": "a measured one from the Crystallography Open Database"}, "notes_on_the_results": {"notes": ["Elastic constants in GPa (atoms relaxed under strains of about 1%, x along a and y in the plane of a and b): C₁₁ = 200, C₁₂ = 63.0, C₁₃ = 71.9, C₂₂ = 93.3, C₂₃ = 38.4, C₃₃ = 141, C₄₄ = 44.0, C₅₅ = 48.6, C₆₆ = 33.8.", "A polycrystal, by Hill's mean: bulk modulus 80.2 GPa, shear modulus 41.5 GPa, Young's modulus 106 GPa, Poisson's ratio 0.28."]}, "run_times": {"this_calculation": ["The learned potential PET-OMat, finite-difference Hessian to precondition DFT's relaxation, 7 runs (12 atoms): 9 to 13 s each on 4 vCPUs (Intel Xeon), summing to 75 s.", "VASP, optB86b-vdW relaxation in a fixed cell for the elastic constants, 7 runs (12 atoms, 128 k-points): from 4.0 min (2 steps) to 7.2 min (4 steps) on 16 vCPUs, summing to 38 min.", "Together these used 10 vCPU-hours."]}}